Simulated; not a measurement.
{"formula": "V2PdPt3", "space_group": "Cmmm", "property": "magnetic ground state among collinear orders", "method": {"name": "r²SCAN", "program": "dft", "known_error": "On metals of V to Ni other than oxides and halides in our tests, it told rightly whether a magnet has a net moment or is an antiferromagnet in 82 of 96, made strong magnets' net moments 14% too large on average, and gave moments to 13 of 22 that have no magnetic order. Its competing phases and elements may have used any of our builds. Put on one zero, their energies agreed within 0.13 meV per atom in nine of ten, but about one magnetic run in fifty ended in another state."}, "notes": ["The moments are spins alone, and a site's is that within a sphere whose radius is about 0.4 of its atom's shortest bond.", "The values with spin–orbit coupling rest on a further run, with no atom moved and the spins started along c. All the others leave it out.", "Plain r²SCAN's moments in the antiferromagnetic metals that we tested were about right where the measured ones are large, but 1 to 2 μB too high where those are about 2 μB or less. Plain r²SCAN also gives moments, small or large, to many metals that have no magnetic order.", "r²SCAN's large moments on V made several metals' volumes over 5% too large in our tests."], "caution": "Some of these results are doubtful; see the notes after them.", "values": {"magnetic_order": "antiferromagnetic", "kind_of_order_is_decided_in_this_method": true, "net_moment_μB_per_formula_unit": 0.0, "site_moments_μB": {"V": [1.68, -1.68], "Pd": [0.05, -0.05]}, "with_spin_orbit": {"sizes_of_spin_moments_μB": {"V": 1.65}}, "without_it_on_the_same_k_points": {"sizes_of_spin_moments_μB": {"V": 1.68}}, "list_of_orders": [{"order": "the ground state's order (spins opposed in half of the V–V pairs at 2.75 Å, all at 3.84 Å and all at 3.92 Å)", "energy_meV_per_magnetic_atom": -22}, {"order": "spins opposed in half of the V–V pairs at 2.75 Å, all at 3.84 Å and none at 3.92 Å", "energy_meV_per_magnetic_atom": -13.4}, {"order": "spins opposed in none of the V–V pairs at 2.75 Å, none at 3.84 Å and all at 3.92 Å", "energy_meV_per_magnetic_atom": -5.7}, {"order": "parallel spins", "energy_meV_per_magnetic_atom": 0}, {"order": "spins opposed in all of the V–V pairs at 2.75 Å, none at 3.84 Å and none at 3.92 Å", "energy_meV_per_magnetic_atom": 12.5}]}, "structure": {"cell": {"a": 3.907, "b": 11.633, "c": 3.862}, "sites": [["V", "4i", 0, 0.3311, 0], ["Pd", "2a", 0, 0, 0], ["Pt", "2c", 0.5, 0, 0.5], ["Pt", "4j", 0, 0.1692, 0.5]], "relaxed_in": "r²SCAN", "starting_structure": "a calculated one from the Alexandria database"}, "ground_state": {"method": "r²SCAN", "program": "dft", "energy_above_hull_meV_per_atom": 41}, "notes_on_the_results": {"notes": ["By their coarse meshes of k-points, the list's energies can be several meV off.", "Spins are opposed in half of the V–V pairs at 2.72 Å and in all at 3.86 Å. The spins form (111) layers 0.9 to 1.8 Å apart, two up and two down.", "This is the lowest state found from 13 collinear starts. The list's distances and energies, per V, are from rougher runs with fewer k-points, on the structure relaxed from parallel spins. With the two compared states relaxed and with the full k-points, this state lies 26 meV per V below parallel spins. The list leaves out further states, from +12.1 up."]}}